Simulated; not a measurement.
{"formula": "NaSCN·2H2O", "space_group": "C2/c", "property": "Seebeck coefficient against doping and temperature", "of": {"carriers": "holes"}, "method": {"name": "Boltzmann equation at a constant relaxation time, on HSE06's bands with spin–orbit coupling, as our own script fitted them to its levels and r²SCAN's", "program": "The DFT code and BoltzTraP2 26.3.1", "known_error": "In our only tests with gaps over 1 eV in r²SCAN, on three oxides and TiCoSb, whose gaps reach 2.2 eV, it fell short of all 14 measured coefficients, typically by a third."}, "notes": ["BoltzTraP2 interpolated the bands from 89 k-points that symmetry leaves distinct, and misses further points near the edges by about 2 meV.", "Each mass is that of one parabolic band with as many holes and the same conductivity or Seebeck coefficient.", "While one sign of carrier conducts, the coefficient depends on how the relaxation time changes with energy, and not on its length. The second set of values has scattering in proportion to the density of states, which in doped crystals missed measurements by more, nearly always falling short, and sometimes had the wrong sign.", "The highest power factor is sought among the dopings of 10¹⁷ to 10²¹ per cm³ that give the coefficient the carriers' own sign, and leave the Fermi level within 0.5 eV of the gap.", "Doping only moves the Fermi level in the static crystal's bands, which is crude at 10²¹ per cm³. Phonon drag and polarons are left out, and whether the crystal can be so doped or so heated isn't calculated.", "The remaining notes are on the crystal's structure and ground state.", "The gap in r²SCAN+rVV10 is typically 20 to 30% too narrow, by our tests."], "caution": "Some of these results are doubtful; see the notes after them.", "values": {"net_doping_per_cm3": [1e+18, 1e+19, 1e+20, 1e+21], "seebeck_coefficient_microvolt_per_K": {"300 K": [662, 463, 264, 67], "600 K": [724, 526, 327, 133], "900 K": [766, 568, 370, 174]}, "seebeck_coefficient_with_scattering_by_density_of_states_microvolt_per_K": {"300 K": [646, 447, 249, 48], "600 K": [701, 503, 304, 103], "900 K": [744, 546, 348, 151]}, "seebeck_coefficient_by_axis_microvolt_per_K": {"best conducting": {"300 K": [665, 467, 268, 68], "600 K": [725, 526, 328, 132], "900 K": [766, 568, 370, 174]}, "second": {"300 K": [646, 447, 248, 54], "600 K": [711, 512, 314, 121], "900 K": [753, 555, 356, 160]}, "third": {"300 K": [765, 567, 373, 223], "600 K": [851, 652, 454, 251], "900 K": [864, 666, 467, 264]}}, "conductivity_over_relaxation_time_1e18_per_ohm_m_s": {"300 K": [0.0064, 0.064, 0.62, 4.3], "600 K": [0.0035, 0.035, 0.34, 2.7], "900 K": [0.0022, 0.022, 0.22, 1.8]}, "conductivity_over_relaxation_time_by_axis_1e18_per_ohm_m_s": {"best conducting": {"300 K": [0.015, 0.15, 1.4, 10], "600 K": [0.0084, 0.084, 0.82, 6.3], "900 K": [0.0053, 0.053, 0.52, 4.4]}, "second": {"300 K": [0.0042, 0.042, 0.4, 2.3], "600 K": [0.0021, 0.021, 0.2, 1.5], "900 K": [0.0012, 0.012, 0.12, 0.98]}, "third": {"300 K": [0.0001, 0.001, 0.01, 0.13], "600 K": [0.00016, 0.0016, 0.016, 0.18], "900 K": [0.00017, 0.0017, 0.017, 0.18]}}, "fermi_level_below_the_valence_band_top_eV": {"300 K": [-0.16, -0.1, -0.03, 0.05], "600 K": [-0.36, -0.24, -0.12, 0.01], "900 K": [-0.59, -0.41, -0.23, -0.04]}, "conductivity_mass_in_electron_masses": {"300 K": [4.4, 4.4, 4.6, 6.6], "600 K": [8.0, 8.0, 8.2, 11], "900 K": [13, 13, 13, 15]}, "seebeck_mass_in_electron_masses": {"300 K": [3.7, 3.7, 3.5, 2.3], "600 K": [3.0, 3.0, 2.9, 2.6], "900 K": [2.8, 2.8, 2.7, 2.5]}, "highest_power_factor_over_relaxation_time_1e10_W_per_m_K2_s": {"300 K": 5.0, "600 K": 5.5, "900 K": 5.7}, "doping_at_that_power_factor_per_cm3": {"300 K": 2e+20, "600 K": 5e+20, "900 K": 8e+20}, "seebeck_coefficient_at_that_power_factor_microvolt_per_K": {"300 K": 191, "600 K": 193, "900 K": 197}, "gap_of_these_bands_eV": 5.3}, "structure": {"cell": {"a": 11.972, "b": 13.67, "c": 6.222, "beta": 110.73}, "sites": [["Na", "4e", 0, 0.0661, 0.25], ["Na", "4e", 0, 0.8033, 0.25], ["C", "8f", 0.2252, 0.0727, 0.7051], ["O", "8f", 0.1154, 0.1875, 0.1507], ["O", "8f", 0.1361, 0.3303, 0.7426], ["N", "8f", 0.1224, 0.0657, 0.6701], ["H", "8f", 0.1164, 0.255, 0.2019], ["H", "8f", 0.1238, 0.3776, 0.8492], ["H", "8f", 0.1243, 0.3676, 0.6026], ["H", "8f", 0.1996, 0.1756, 0.1743], ["S", "8f", 0.1312, 0.4204, 0.2418]], "relaxed_in": "r²SCAN+rVV10", "starting_structure": "a measured one from the Crystallography Open Database"}, "ground_state": {"method": "r²SCAN+rVV10", "program": "dft", "energy_above_hull_meV_per_atom": 89, "magnetic_order": "none"}, "notes_on_the_results": {"notes": ["The bands are r²SCAN's, corrected by a fit to HSE06's own levels at 48 k-points. Near the edges the fit misses a point that is left out of it by about 8 meV, on average.", "The bands have a gap of 5.30 eV, against a gap of 4.60 eV in r²SCAN with spin–orbit coupling.", "Within 0.3 eV of their top, the valence bands have maxima at the zone-boundary point k = (0.5, 0.5, 0) (one valley), at Γ (one valley, 0.13 eV lower) and at the zone-boundary point k = (1, 0, −0.5) (one valley, 0.30 eV lower). Here k is in the reciprocal axes of the conventional cell. Valleys with a barrier of under 15 meV between them count as one.", "The values without an axis are for grains of all orientations side by side. In so low a symmetry the axes are the conductivity's principal ones, which are found anew at each doping and temperature. It can conduct under 5% as well along the third as it does at best, so the coefficient there is of little use."]}, "run_times": {"this_property": ["r²SCAN single point (40 atoms, 24 k-points): 14 s on 4 vCPUs (AMD EPYC).", "r²SCAN single point (40 atoms, 90 k-points): 12 s on 16 vCPUs (AMD EPYC).", "r²SCAN single point with band energies, 2 runs (40 atoms, 24 k-points): 8 s (bands at 27 k-points) and 16 s (bands at 71 k-points) on 16 vCPUs (AMD EPYC).", "r²SCAN+SOC single point with band energies, 5 runs (40 atoms, 24 k-points): from 23 s (bands at 6 k-points) to 3.3 min (bands at 88 k-points) on 16 vCPUs (Intel Xeon), summing to 5.5 min.", "Gaussian-process model of a hybrid's correction to the bands, 4 runs: 1 to 2 s each on 4 vCPUs (Intel Xeon), summing to 7 s.", "HSE06+SOC single point with band energies, 4 runs (40 atoms, 12 k-points, light settings): from 2.4 min (bands at 9 k-points) to 3.5 min (bands at 12 k-points) on 32 vCPUs (Intel Xeon), summing to 12 min.", "BoltzTraP2, band interpolation and Boltzmann transport (40 atoms, 14 bands, 89 irreducible k-points): 4 s on 4 vCPUs (Intel Xeon).", "BoltzTraP2, band interpolation and search for valleys (40 atoms, 14 bands, 89 irreducible k-points): 2 s on 4 vCPUs (Intel Xeon).", "Together these used 7.8 vCPU-hours."]}}